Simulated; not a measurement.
{"formula": "BaAu11Al", "space_group": "C2/m", "property": "Mössbauer parameters", "of": {"nucleus": "197Au"}, "method": {"name": "r²SCAN", "program": "dft", "known_error": "Those of linear gold(I) were 11 to 38% too small, and those of square-planar gold(III) up to 1.9 mm/s off, most of all where the measured one is near zero."}, "notes": ["Spin–orbit coupling is left out, which can move the gradients at and beside Au. In our tests it moved some heavy elements' by next to nothing, and Bi's in Bi₂Se₃ by over half.", "Where the asymmetry is near 1, the signs and Vzz's axis say little."], "structure": {"cell": {"a": 5.501, "b": 12.956, "c": 7.432, "beta": 106.82}, "sites": [["Ba", "2a", 0, 0, 0], ["Au", "2c", 0, 0, 0.5], ["Au", "4e", 0.25, 0.25, 0], ["Au", "8j", 0.0813, 0.3905, 0.2359], ["Au", "8j", 0.1447, 0.1782, 0.3497], ["Al", "2d", 0, 0.5, 0.5]], "relaxed_in": "r²SCAN", "starting_structure": "a calculated one from the Alexandria database"}, "values": {"sites": {"Au1": {"isomer_shift_mm_per_s": null, "quadrupole_splitting_mm_per_s": 1.39, "Vzz_1e21_V_per_m2": 11.7, "asymmetry": 0.89, "Vzz_axis": "at 64° to its shortest bond (to Al)"}, "Au2": {"isomer_shift_mm_per_s": null, "quadrupole_splitting_mm_per_s": 3.0, "Vzz_1e21_V_per_m2": 26.5, "asymmetry": 0.65, "Vzz_axis": "at 69° to its shortest bond (to Au)"}, "Au3": {"isomer_shift_mm_per_s": null, "quadrupole_splitting_mm_per_s": -1.86, "Vzz_1e21_V_per_m2": -17.2, "asymmetry": 0.38, "Vzz_axis": "at 42° to its shortest bond (to Al)"}, "Au4": {"isomer_shift_mm_per_s": null, "quadrupole_splitting_mm_per_s": -1.54, "Vzz_1e21_V_per_m2": -12.8, "asymmetry": 0.92, "Vzz_axis": "at 16° to its shortest bond (to Au)"}}}, "ground_state": {"method": "r²SCAN", "program": "dft", "energy_above_hull_meV_per_atom": 11, "magnetic_order": "none"}, "notes_on_the_results": {"notes": ["The parameters are for atoms at rest. Velocities are for the γ ray of 77.3 keV. The splitting has the sign of eQVzz, for the ground level's tabulated quadrupole moment Q of +547 mb (Stone, IAEA, INDC(NDS)-0833, 2021). A site's number counts its element's sites in the structure's order.", "At Au1 the isomer shift comes out as +0.86 mm/s.", "At Au2 the isomer shift comes out as +0.70 mm/s.", "At Au3 the isomer shift comes out as +1.53 mm/s.", "At Au4 the isomer shift comes out as +0.46 mm/s.", "By Löwdin's projections in the DFT code, Au2's d orbitals hold 9.74 electrons, and dxy + dx²−y² − (dxz + dyz)/2 − dz² is −0.01, with z along the axis of Vzz; Au3's d orbitals hold 9.72 electrons, and dxy + dx²−y² − (dxz + dyz)/2 − dz² is +0.04, with z along the axis of Vzz; Au4's d orbitals hold 9.77 electrons, and dxy + dx²−y² − (dxz + dyz)/2 − dz² is +0.02, with z along the axis of Vzz. These counts move charge from anions to cations, so they compare only between sites with like neighbours, and to about 0.03 electron. A positive imbalance makes Vzz more positive, but uneven p orbitals, which aren't counted, often outweigh it.", "The isomer shift is against a source in Pt, from the density at the nucleus by a straight line that is fitted to the measured shifts of 12 sites. It misses those by nearly a fifth of their range, so the shift isn't given as a value."]}, "run_times": {"this_property": ["r²SCAN single point with electric field gradients (13 atoms, 756 k-points): 29 s on 16 vCPUs (Intel Xeon).", "r²SCAN single point with electric field gradients on a coarser k-mesh as a check (13 atoms, 375 k-points): 1.9 min on 4 vCPUs (Intel Xeon).", "r²SCAN single point (13 atoms, 375 k-points): 29 s on 16 vCPUs (AMD EPYC).", "Together these used 23 vCPU-minutes."]}}